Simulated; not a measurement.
{"formula": "K4SrU3O12", "space_group": "Im-3m", "property": "surface energy and band edges", "of": {"face": "(2 1 0)", "termination": "half a plane of K4O2, with O at 0.11 Å beneath it as cut"}, "method": {"name": "r²SCAN on a slab", "program": "dft"}, "notes": ["The cut leaves half of one plane on each side, and a face that ends in a whole plane can have very different values.", "The cut breaks 23.6 K–O (3.08 to 3.09 Å), 4.7 U–O (1.93 to 2.18 Å) and 2.4 Sr–O (2.42 Å) bonds per nm², for the two new faces together.", "The slab is bare and stoichiometric. A learned potential (PET-OMat) chose its cut and starting positions, from which r²SCAN relaxed it.", "The values leave out spin–orbit coupling.", "The remaining notes are on the crystal's structure and ground state.", "Where empty 5f levels set the gap, that in r²SCAN can be far narrower than a hybrid functional's, and we haven't tested it against measurement.", "With spin–orbit coupling a gap in r²SCAN is usually too narrow, so it needn't be nearer the real one than the gap without."], "caution": "Some of these results are doubtful; see the notes after them.", "values": {"surface_energy_J_per_m2": null, "ionisation_energy_eV": null, "electron_affinity_eV": null}, "structure": {"cell": {"a": 8.702}, "sites": [["K", "8c", 0.25, 0.25, 0.25], ["Sr", "2a", 0, 0, 0], ["U", "6b", 0, 0.5, 0.5], ["O", "12d", 0.25, 0, 0.5], ["O", "12e", 0.2785, 0, 0]], "relaxed_in": "r²SCAN", "starting_structure": "a measured one from the Crystallography Open Database", "slab": {"atoms": 120, "thickness_A": 11.7, "surface_cell": {"a": 8.7, "b": 19.46, "gamma": 90.0}}}, "ground_state": {"method": "r²SCAN", "program": "dft", "energy_above_hull_meV_per_atom": 0, "magnetic_order": "none"}, "notes_on_the_results": {"notes": ["More than 3.5 Å below the face, neighbouring atoms move 0.5 Å against each other as the slab relaxes, so it may no longer be a piece of this crystal. So its figures are unreliable, and none is given as a value."], "on_the_method": {"known_error": "None applies, since it gives no value."}}, "run_times": {"this_property": ["The learned potential PET-OMat, first guess at the structure, which DFT may not use (20 atoms): 9 s on 4 vCPUs (AMD EPYC).", "The learned potential PET-OMat, screening and relaxations of candidate slabs, 5 runs (at most 128 atoms): from 1.9 min (1 face) to 7.2 min (8 faces) on 16 vCPUs, summing to 21 min.", "r²SCAN single point, 22 runs: from 19 s (20 atoms, 78 k-points) to 12 min (100 atoms, 40 k-points, cell with vacuum) on 16 vCPUs (AMD EPYC), summing to 62 min.", "r²SCAN single point, 6 runs: from 13 s (20 atoms, 54 k-points) to 54 s (60 atoms, 4 k-points, cell with vacuum) on 4 vCPUs (AMD EPYC), summing to 2.8 min.", "r²SCAN relaxation in a fixed cell, 5 runs (cell with vacuum): from 28 s (60 atoms, 4 k-points, 5 steps) to 2.1 min (120 atoms, 2 k-points, 9 steps) on 16 vCPUs (AMD EPYC), summing to 5.4 min.", "r²SCAN single point with band energies, 2 runs (100 atoms, 9 k-points, cell with vacuum): 74 s (bands at 10 k-points) and 1.7 min (bands at 16 k-points) on 16 vCPUs (AMD EPYC).", "r²SCAN single point with band energies (20 atoms, 3×3×3 k-mesh, bands at 1 k-point): 10 s on 4 vCPUs (AMD EPYC).", "HSE06 single point with band energies (20 atoms, 3×3×3 k-mesh, bands at 1 k-point): 39 s on 16 vCPUs (AMD EPYC).", "HSE06 single point, 2 runs (60 atoms, 4 k-points, cell with vacuum): 14 to 43 min each on 16 vCPUs (AMD EPYC).", "Together these used 40 vCPU-hours.", "These runs were for 9 cuts of its faces together."]}}